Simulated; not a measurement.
{"formula": "Ca2ZnRhO5", "space_group": "Cmc2_1", "property": "Bader charges", "method": {"name": "r²SCAN, with Bader's analysis of the density", "program": "our DFT code", "known_error": "In our tests on over 100 crystals, our DFT code's and VASP's mean charges of an element differed by 0.01 e in the median, and by about 0.3 e at most, in perchlorates, where our DFT code's match a calculation with all the electrons."}, "notes": ["Sites are numbered by element in the order of the structure's list, and are given only where an element's atoms differ by 0.05 e or more.", "A Bader charge is not an oxidation state: in a salt it's usually smaller, and in an alloy it also counts how the atoms share the space.", "Our own script averages the atoms' charges, and gives any maximum of the density on a bond between two like atoms of a non-metal or metalloid to those atoms.", "Electrons between the atoms, as in an electride, count as an atom's unless the density has a maximum there.", "The remaining notes are on the crystal's structure and ground state.", "Without a U, r²SCAN can turn an insulating oxide or halide with moments into a metal.", "r²SCAN can give a metal moments that are too large, or that the real one lacks, and can choose the wrong order."], "caution": "The crystal's structure or ground state is in some doubt; see the notes after the results.", "values": {"mean_charges_e": {"Ca": 1.58, "Zn": 1.28, "Rh": 1.51, "O": -1.19}, "charges_of_unlike_sites_e": {"O1": -1.16, "O2": -1.08, "O3": -1.05, "O4": -1.27, "O5": -1.38}, "mean_basin_volumes_Å3": {"Ca": 11.2, "Zn": 9.5, "Rh": 11.3, "O": 12.1}}, "structure": {"cell": {"a": 3.194, "b": 13.784, "c": 9.401}, "sites": [["Ca", "4a", 0, 0.1175, 0], ["Ca", "4a", 0, 0.1236, 0.4198], ["Zn", "4a", 0, 0.4846, 0.2296], ["Rh", "4a", 0, 0.221, 0.7002], ["O", "4a", 0, 0.0785, 0.6716], ["O", "4a", 0, 0.2791, 0.0651], ["O", "4a", 0, 0.2873, 0.3323], ["O", "4a", 0, 0.369, 0.7024], ["O", "4a", 0, 0.4974, 0.4354]], "relaxed_in": "r²SCAN", "starting_structure": "a calculated one from the Alexandria database"}, "ground_state": {"method": "r²SCAN", "program": "our DFT code", "energy_above_hull_meV_per_atom": 47, "magnetic_order": "ferromagnetic", "kind_of_order_is_decided_in_this_method": false}, "notes_on_the_results": {"notes": ["The remaining notes are on the crystal's structure and ground state.", "The magnetic order is undecided, since the lowest states are too close to rank with confidence.", "The ground state leaves out spin–orbit coupling, which is strong on Rh, and can change or remove the moments, and with them the order and any gap."]}, "run_times": {"this_property": ["Our DFT code, r²SCAN single point with Bader charges (18 atoms, 640 k-points, spin-polarised): 94 s on 16 vCPUs (AMD EPYC)."]}}